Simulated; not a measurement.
{"formula": "YS", "space_group": "Fm-3m", "property": "the thermal expansion, the Grüneisen parameter, and the volume and bulk modulus when warm", "method": {"name": "quasi-harmonic phonons, starting from the crystal as relaxed in r²SCAN", "program": "The DFT code; the learned potential PET-OMAD; the learned potential PET-MAD; the learned potential PET-OMat", "settings": {"functional": "PBEsol", "axes": false}, "run_in": "PBEsol", "by_quantity": ["bulk modulus: PBEsol, Reuss's bound at 300 K, on the crystal relaxed again in that", "Grüneisen parameter, linear thermal expansion: PBEsol, quasi-harmonic to first order, at 300 K, on the crystal relaxed again in that", "heat capacity: PBEsol, quasi-harmonic to first order, at constant pressure, with the electrons' part, if any, at 300 K, on the crystal relaxed again in that", "mean linear thermal expansion: PBEsol, quasi-harmonic to first order, on the crystal relaxed again in that"], "in_general": "Phonons at a few wavevectors are calculated with the crystal pulled and pushed, after relaxing it in the chosen functional. Grüneisen's relation gives the expansion, at the volume of 0 K. Further anharmonicity and magnetic disorder are left out. For 50 simple crystals at 300 K, PBEsol and r²SCAN were typically 5–10% off measurement, and one time in ten a quarter off (Adachi, 2009; Corruccini and Gniewek, 1961; others). The DFT code gives the forces and stresses. Our own scripts take the compliance and the phonons by finite differences, and sum over the modes. Learned potentials, on structures that they relaxed, usually guide the choice of wavevectors and swelling.", "caveats": ["Learned potentials only chose its wavevectors and screened its stability.", "Here the full approximation takes each frequency as a straight line in the strain. In our test on seven cubic crystals, a fifth to a third of its rise over the first-order value came from that simplification.", "This first-order formula was chosen here over the full quasi-harmonic one because it matched measured expansions better, and this crystal may have been among those compared."]}, "structure": {"cell": {"a": 5.526}, "sites": [["Y", "4a", 0, 0, 0], ["S", "4b", 0.5, 0.5, 0.5]], "relaxed_in": "r²SCAN", "starting_structure": "a measured one from the Crystallography Open Database"}, "values": {"mean_linear_thermal_expansion_at_300_K_by_PBEsol_in_10⁻⁶/K": 11.1, "mean_linear_thermal_expansion_from_300_to_1000_K_by_PBEsol_in_10⁻⁶/K": 11.9, "mean_Grüneisen_parameter_at_300_K_by_PBEsol": 1.79, "thermal_pressure_coefficient_at_300_K_by_PBEsol_in_MPa/K": 3.36, "Reuss_bulk_modulus_at_300_K_by_PBEsol_in_GPa": "98.8 (and 103.2 at 0 K without vibrations)", "heat_capacity_at_constant_pressure_at_300_K_by_PBEsol_in_J/(K·mol_of_atoms)": 23.6, "volume_at_300_K_with_vibrations_by_PBEsol_in_Å³_per_atom": "20.58 (and 20.34 without them)", "mean_linear_thermal_expansion_at_300_K_in_the_full_quasi-harmonic_approximation_by_PBEsol_in_10⁻⁶/K": 11.7, "share_of_the_positive_part_of_the_expansion_at_300_K_that_modes_with_a_negative_Grüneisen_parameter_cancel_by_PBEsol_in_%": 0}, "notes_on_the_results": {"notes": ["Thermal expansion, quasi-harmonic to first order, in the DFT code with PBEsol, after relaxing the crystal again in that method, to 20.34 Å³ per atom. The phonons are frozen waves at 5 special wavevectors, in supercells of up to 8 atoms, with the crystal pulled and pushed by up to 0.8%. The wavevectors were chosen by the learned potentials PET-OMAD and PET-MAD, which give 10.6 and 12.1 × 10⁻⁶/K for the mean coefficient, on structures that the potentials relaxed and DFT didn't. In our tests such a set typically missed a denser one's mean coefficient by 1%, and one time in ten by 4%.", "At 300 K the mean linear coefficient is 11.1 × 10⁻⁶/K. The mean coefficient is 6.5 at 100 K, 9.9 at 200 K, 11.5 at 400 K, 11.8 at 500 K, 12.0 at 700 K, 12.2 at 1000 K and 12.4 at 1300 K, and averages 11.9 from 300 to 1000 K. The modes and the stiffness are kept as at 0 K, so a real crystal's coefficient usually rises further when hot.", "At 300 K the coefficient is the mean Grüneisen parameter, 1.79, times the heat capacity, 1.88 J/(K cm³), over three times the bulk modulus, 101.3 GPa by Reuss's bound, all at the volume that zero-point motion gives at 0 K. The first two multiply to the thermal pressure coefficient, by which the pressure rises at fixed volume: 3.36 MPa/K. The full quasi-harmonic approximation, which lets the crystal soften as it swells, gives 11.7 × 10⁻⁶/K, which is no surer. Here the full approximation takes each frequency as a straight line in the strain. In our test on seven cubic crystals, a fifth to a third of its rise over the first-order value came from that simplification.", "The lower half of the modes, at 109 cm⁻¹ on average and with 88% of their kinetic energy on Y, have a Grüneisen parameter of 1.76, and add 5.7 × 10⁻⁶/K to the mean coefficient. For the upper half (287 cm⁻¹, 88% on S) those are 1.83 and 5.2. In our test, a finer set of wavevectors typically moved such a parameter by under 0.1, but by up to 0.4, and a frequency by up to 6%. The electrons add 0.1 × 10⁻⁶/K to the mean coefficient. No mode at these wavevectors has a negative Grüneisen parameter.", "Zero-point motion changes the static crystal's volume by +0.52%, and warming to 300 K by a further +0.66%, which makes 20.58 Å³ per atom. That takes the bulk modulus from the static crystal's 103.2 GPa to 98.8. The heat capacity at 300 K is 23.2 J/(K·mol of atoms) at constant volume, and 23.6 at constant pressure. Of each, 0.3 is the electrons'.", "The calculated modes' frequencies follow, in cm⁻¹ at the volume of 0 K, with each one's Grüneisen parameter under an even pressure in brackets. At q = (1/4, 1/4, 1/4), which stands for 12.5% of the zone: 2 × 97 (2.01), 120 (1.78), 290 (1.83), 2 × 291 (1.79). At q = (1/2, 0, 0), which stands for 12.5% of the zone: 2 × 70 (0.27), 135 (2.52), 289 (1.66), 2 × 291 (1.98). At q = (3/4, 1/4, 1/4), which stands for 37.5% of the zone: 100 (2.47), 118 (1.61), 118 (1.85), 286 (1.84), 286 (1.87), 293 (1.81). At q = (1/2, 1/2, 0), which stands for 25.0% of the zone: 91 (0.43), 124 (2.94), 133 (2.31), 279 (1.66), 285 (2.05), 287 (1.63). At W, which stands for 12.5% of the zone: 2 × 102 (0.76), 123 (2.79), 283 (1.66), 2 × 289 (2.01). Here q is in the reciprocal axes of the conventional cell.", "In DFT the crystal is stable at the wavevectors that were calculated, near the volume that zero-point motion gives it, and hasn't been tested elsewhere. The electrons are smeared by 0.25 eV, which can hide an instability that comes from states near the Fermi level. The crystal is stable throughout the zone in the learned potentials PET-OMAD, PET-MAD and PET-OMat, on structures that the potentials relaxed and DFT didn't. Left out are defects, melting and other changes of phase, and any anharmonicity beyond the modes' shift with strain."], "on_the_method": {"caveats": ["The wavevectors were chosen by the learned potentials PET-OMAD and PET-MAD, which give 10.6 and 12.1 × 10⁻⁶/K for the mean coefficient, on structures that the potentials relaxed and DFT didn't. In our tests such a set typically missed a denser one's mean coefficient by 1%, and one time in ten by 4%.", "For the upper half (287 cm⁻¹, 88% on S) those are 1.83 and 5.2. In our test, a finer set of wavevectors typically moved such a parameter by under 0.1, but by up to 0.4, and a frequency by up to 6%."]}}, "run_times": {"this_calculation": ["PBEsol single point, 19 runs: from 1 s (2 atoms, 6×6×6 k-mesh) to 16 s (8 atoms, 196 k-points, 525 eV cutoff) on 4 vCPUs, summing to 2.5 min.", "PBEsol relaxation, 2 runs (2 atoms): 5 s (13×13×13 k-mesh, 5 steps) and 7 s (17×17×17 k-mesh, 4 steps) on 4 vCPUs (Intel Xeon).", "The learned potential PET-OMAD, relaxation, and quasi-harmonic phonons in supercells (2-atom unit cell): 25 s on 4 vCPUs (AMD EPYC).", "The learned potential PET-MAD, relaxation, and quasi-harmonic phonons in supercells (2-atom unit cell): 32 s on 4 vCPUs (AMD EPYC).", "The learned potential PET-OMat, relaxation, and quasi-harmonic phonons in supercells (2-atom unit cell): 29 s on 4 vCPUs (AMD EPYC).", "Together these used 17 vCPU-minutes."]}}